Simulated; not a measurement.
{"formula": "La4InGa2", "space_group": "R-3m", "property": "orbital make-up of the electronic states", "method": {"name": "r²SCAN, with Löwdin's projections of the states", "program": "our DFT code", "known_error": "In our tests on 61 crystals, our DFT code and VASP agreed within 0.05 eV on a centre and 1 point on a share nine times in ten, but another choice of orbitals often changes a share by 10 to 60% of itself, and typically moves a centre by 0.1 eV, or by 0.3 for an early metal's d and 0.7 for a metal's p."}, "notes": ["Our DFT code projects the states on free atoms' orbitals, made orthogonal by Löwdin's method, and our own script averages over energy, so counts and shares are approximate.", "A shell's centre is the mean energy of the middle 80% of its filled states, over all its element's atoms, and its marks are the means around their 10% and 90% points. Its count includes its share of the bonds, so a formally empty shell has one too.", "Energies are from the Fermi level, and states are counted down to −12 eV, or −17 for La 5d, In 5s, In 5p, Ga 4s and Ga 4p. A shell may have gaps between its marks, so its centre is a mean and needn't be a level. Weight in a distant band can pull a mark far out, and the centre too.", "Densities of states are of both spins, and are converged to about 5%, except beside narrow peaks and in dips. Those at the Fermi level are averaged over about 0.1 eV, so beside a steep edge they take in its tail.", "The rest of the states lies in shells that aren't named, such as most elements' outer s, or in no orbital, as between the atoms. Most metals' empty p shells aren't projected on, so their neighbours' counts and shares take in part of that weight.", "The d shell of La is wide enough to take in part of the neighbours' states, so its weight in the filled states and at the Fermi level can be too high.", "The f shell of La is empty in the free atom, so its count is mixed in from other states, and its weight in the filled states and at the Fermi level depends much on the projection.", "These states are calculated without spin–orbit coupling, which would split In 5p."], "values": {"filled_shells": {"La 5d": {"electrons_per_atom": 2.2, "centre_eV": -1.48, "lower_mark_eV": -5.3, "upper_mark_eV": -0.2}, "La 4f": {"electrons_per_atom": 0.1, "centre_eV": -0.91, "lower_mark_eV": -3.3, "upper_mark_eV": -0.1}, "In 5s": {"electrons_per_atom": 1.2, "centre_eV": -5.39, "lower_mark_eV": -6.5, "upper_mark_eV": -3.3}, "In 5p": {"electrons_per_atom": 1.8, "centre_eV": -1.63, "lower_mark_eV": -4.0, "upper_mark_eV": -0.5}, "Ga 4s": {"electrons_per_atom": 1.2, "centre_eV": -5.81, "lower_mark_eV": -6.4, "upper_mark_eV": -4.5}, "Ga 4p": {"electrons_per_atom": 2.1, "centre_eV": -1.31, "lower_mark_eV": -2.7, "upper_mark_eV": -0.4}}, "states_at_the_fermi_level_per_eV_per_atom": 1.05, "mean_states_per_eV_per_atom_in_ranges_from_the_fermi_level": {"−1.5 to 0 eV": 0.94, "−0.3 to 0 eV": 1.07, "0 to 0.3 eV": 0.81, "0 to 1.5 eV": 1.12}, "shares_at_the_fermi_level_percent": {"La 5d": 63, "Ga 4p": 17, "In 5p": 7, "La 4f": 6, "Ga 4s": 1, "the rest": 5}, "states_at_the_fermi_level_per_eV_per_atom_of_its_element": {"La 5d": 1.16, "La 4f": 0.11, "In 5s": 0.025, "In 5p": 0.49, "Ga 4s": 0.033, "Ga 4p": 0.63}}, "structure": {"cell": {"a": 5.335, "c": 25.956}, "sites": [["La", "6c", 0, 0, 0.132], ["La", "6c", 0, 0, 0.3837], ["In", "3a", 0, 0, 0], ["Ga", "6c", 0, 0, 0.2514]], "relaxed_in": "r²SCAN", "starting_structure": "a calculated one from the Alexandria database"}, "ground_state": {"method": "r²SCAN", "program": "our DFT code", "energy_above_hull_meV_per_atom": 112, "magnetic_order": "none"}, "notes_on_the_results": {"notes": ["Within 1.5 eV of the Fermi level the density of states, per eV and atom and averaged over about 0.1 eV, is highest (1.97) at +1.05 eV. Within 1.5 eV of the Fermi level it is lowest (0.65) at +0.60 eV."]}, "run_times": {"this_property": ["Our DFT code, r²SCAN single point with density of states (7 atoms, 8×8×8 k-mesh, 15×15×15 k-mesh for the density of states): 42 s on 16 vCPUs (Intel Xeon)."]}}